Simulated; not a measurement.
{"formula": "RbAuPo", "space_group": "Pmma", "property": "Bader charges", "method": {"name": "r²SCAN+rVV10, with Bader's analysis of the density", "program": "our DFT code", "known_error": "In our tests on over 100 crystals, our DFT code's and VASP's mean charges of an element differed by 0.01 e in the median, and by about 0.3 e at most, in perchlorates, where our DFT code's match a calculation with all the electrons."}, "notes": ["A Bader charge is not an oxidation state: in a salt it's usually smaller, and in an alloy it also counts how the atoms share the space.", "Our own script averages the atoms' charges, and gives any maximum of the density on a bond between two like atoms of a non-metal or metalloid to those atoms.", "The values leave out spin–orbit coupling.", "The remaining notes are on the crystal's structure and ground state.", "Nearly all the compounds of Po from which the hull is built are copies of like elements' compounds, so a missing competing phase is likelier than usual.", "The ground state's two gaps alone don't show whether spin–orbit coupling has inverted the bands.", "Without spin–orbit coupling, the gap in r²SCAN+rVV10 of a compound of Pb, Bi or Po can be far wider than the real one, as it is in PbTe and Bi₂Te₃.", "With spin–orbit coupling a gap in r²SCAN+rVV10 is usually too narrow, unless the bands are inverted, so it needn't be nearer the real one than the gap without."], "values": {"mean_charges_e": {"Rb": 0.79, "Au": -0.39, "Po": -0.39}, "mean_basin_volumes_Å3": {"Rb": 29.8, "Au": 32.1, "Po": 49.3}}, "structure": {"cell": {"a": 5.766, "b": 5.204, "c": 7.409}, "sites": [["Rb", "2e", 0.25, 0, 0.2744], ["Au", "2b", 0, 0.5, 0], ["Po", "2f", 0.25, 0.5, 0.688]], "relaxed_in": "r²SCAN+rVV10", "starting_structure": "a calculated one, made by putting other elements into a structure from the Materials Project or the Crystallography Open Database, with its cell estimated from like compounds, by learned potentials and a fit to DFT's volumes"}, "ground_state": {"method": "r²SCAN+rVV10", "program": "our DFT code", "energy_above_hull_meV_per_atom": 0, "magnetic_order": "none"}, "run_times": {"this_property": ["Our DFT code, r²SCAN+rVV10 single point with Bader charges (6 atoms, 180 k-points): 33 s on 4 vCPUs (Intel Xeon)."]}}